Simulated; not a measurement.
{"material": "amorphous Ti₃₅Zr₃₃Si₃₂ oxide", "family": "amorphous high-κ oxides", "design": {"base": "Zr", "second": "Ti", "second_percent": 35, "third": "Si", "third_percent": 32, "fourth": null, "fourth_percent": 0, "nitrogen": 0}, "nominal_atomic_percent": {"O": 66.67, "Si": 10.67, "Ti": 11.67, "Zr": 11.0}, "method": "One cell of this glass, which learned potentials quenched from the melt and DFT then relaxed. One cell's values scatter about the glass's. Springs kept the hot anions from pairing. So fast a quench leaves more disorder than a real glass has, and the composition may really crystallise or unmix. VASP then calculated the cells in r²SCAN+rVV10 at one k-point, without spin. A cell counts as relaxed if no force is over 0.15 eV/Å. A learned potential proposes how the ions follow a strain or a field, and directions in which it slides are pinned. That can leave one cell's modulus a fifth too high. The moduli are Voigt's averages, an upper bound. Neighbours are counted within 1.32 times the cation's usual distance to its three nearest anions, and their means are over the cations. The mean bond length averages each kind of bond's median. The formation energy is from the elements' crystals and molecules, whose runs had their own cutoff and k-meshes, with no correction. The electrons' responses are plain r²SCAN's. The spectrum is of independent electrons on a finer mesh, with the empty bands raised by HSE06's shift. Tauc's line is fitted where α is 30,000 to 200,000 per cm, and no gap is given where it ends well below the cells' lowest transitions. The index is at 633 nm, from ε∞ in a finite field, with that spectrum's dispersion.", "check_against_measurements": {"summary": "Against measurements on dense films and bulk glasses of oxides and oxynitrides, this method's mean error, and its root-mean-square error in a change, were: density 1% low and 5% (45 cases); Young's modulus 18% low and 21% (29 cases); index 1% high and 3% (34 cases); dielectric constant κ 3% low and 37% (76 cases); Tauc gap 13% low and 23% (31 cases, and 1 with no value). Over amorphous materials of all sorts, they were 1% high and 2% for 50 bond lengths, and 1% high and 13% for 53 coordination numbers. No formation energy or thermal conductivity was compared.", "properties": {"density": {"bar": "met", "least_change_taken_as_resolved": "12%"}, "Young's modulus": {"bar": "missed, with an error in a change of 21% (23% among films), against a bar of 11% and 64% for predicting no change", "least_change_taken_as_resolved": "26%"}, "refractive index": {"bar": "missed, with an error in a change of 4.1% among films, against a bar of 3.5% and 19% for predicting no change", "least_change_taken_as_resolved": "7%"}, "dielectric constant κ": {"bar": "missed, with an error in a change of 37% (45% among films), against a bar of 15% and 90% for predicting no change", "least_change_taken_as_resolved": "57%"}, "Tauc gap": {"bar": "missed, with an error in a change of 23%, against a bar of 9% and 39% for predicting no change", "least_change_taken_as_resolved": "26%"}, "mean bond length": {"bar": "missed, with an error in a change of 2.7% among films, against a bar of 2% and 22% for predicting no change", "least_change_taken_as_resolved": "4%"}, "mean coordination number": {"bar": "missed, with an error in a change of 13% (15% among films), against a bar of 10% and 69% for predicting no change", "least_change_taken_as_resolved": "17%"}}}, "known_limit": "In the comparison with measurements, five of nine films with much La or Zr had a calculated κ of 1.6 to 1.8 times the measured one, though two of LaLuO₃ had a third too little. So a rise in κ that comes from adding either may not be real.", "atoms_in_the_cell": {"O": 64, "Si": 10, "Ti": 11, "Zr": 11}, "density_g_per_cm3": 3.807, "youngs_modulus_gpa": 107.349, "mean_coordination": 5.406, "mean_bond_length_angstrom": 1.948, "formation_energy_ev_per_atom": -3.29, "static_dielectric_constant": 13.537, "refractive_index": 1.982, "tauc_gap_ev": 4.464, "bulk_modulus_gpa": 81.428, "shear_modulus_gpa": 41.924, "electronic_dielectric_constant": 3.786, "hse06_gap_between_levels_at_gamma_ev": 4.535, "failures": [], "structure_from_the_learned_potential": {"cubic_cell_side_angstrom": 10.729, "positions_angstrom": {"O": [[4.736, 4.414, 9.272], [7.452, 9.298, 7.805], [7.489, 0.376, 4.493], [0.173, 7.518, 5.951], [9.781, 1.221, 3.244], [2.444, 2.801, 7.652], [7.881, 4.131, 7.604], [2.004, 3.85, 9.858], [4.742, 10.708, 1.817], [9.01, 2.663, 5.333], [5.624, 4.391, 4.4], [5.952, 6.026, 7.707], [4.289, 8.099, 2.236], [0.747, 9.984, 5.13], [5.557, 0.114, 6.859], [3.2, 9.346, 0.152], [9.26, 9.264, 9.755], [9.283, 7.463, 0.825], [0.617, 4.616, 7.823], [8.239, 6.835, 7.795], [8.365, 1.573, 9.227], [0.465, 9.946, 2.092], [1.621, 7.88, 1.269], [7.551, 5.773, 5.55], [10.409, 3.327, 9.923], [4.59, 2.73, 0.617], [3.608, 0.196, 8.65], [6.538, 10.355, 10.4], [6.758, 7.755, 10.167], [5.413, 2.029, 8.854], [8.667, 9.221, 5.578], [1.913, 3.262, 1.863], [2.971, 0.438, 6.198], [5.882, 9.229, 4.14], [8.559, 10.056, 1.867], [0.149, 7.321, 8.559], [6.617, 8.716, 1.805], [10.462, 2.259, 7.723], [2.123, 8.341, 3.881], [2.599, 0.492, 3.618], [5.293, 1.865, 3.518], [4.832, 2.641, 6.142], [8.043, 4.466, 3.382], [3.309, 3.235, 4.04], [10.217, 10.316, 7.387], [1.3, 1.516, 9.355], [2.692, 6.315, 8.339], [3.479, 6.117, 0.474], [6.933, 3.649, 10.412], [4.743, 8.536, 8.902], [9.824, 3.575, 1.667], [2.042, 5.466, 5.652], [2.448, 8.387, 6.496], [7.495, 1.816, 1.718], [0.129, 4.277, 4.009], [6.338, 6.633, 3.388], [2.372, 0.767, 1.042], [9.957, 1.008, 0.536], [8.052, 0.956, 6.875], [0.933, 9.781, 9.814], [0.676, 1.651, 5.259], [0.887, 5.722, 0.636], [5.6, 8.347, 6.479], [2.391, 5.82, 2.909]], "Si": [[5.445, 3.189, 10.051], [1.366, 8.444, 5.277], [7.405, 5.592, 7.142], [0.975, 3.124, 8.622], [1.81, 0.575, 5.043], [9.95, 0.202, 1.952], [4.851, 3.005, 4.59], [6.905, 5.317, 4.145], [5.709, 8.062, 3.026], [2.197, 6.385, 1.434]], "Ti": [[3.218, 5.207, 9.636], [9.458, 3.314, 3.552], [1.932, 4.577, 4.132], [2.398, 0.123, 10.073], [6.837, 9.774, 5.769], [1.249, 6.16, 7.243], [8.772, 2.633, 7.148], [8.106, 8.707, 0.439], [3.836, 1.778, 7.406], [0.706, 3.875, 0.701], [6.327, 7.725, 8.271]], "Zr": [[3.571, 1.951, 2.152], [6.644, 0.299, 2.632], [0.166, 7.946, 10.466], [2.514, 9.56, 2.265], [4.009, 9.401, 7.182], [9.479, 8.448, 7.38], [10.258, 0.534, 9.178], [8.542, 2.696, 0.302], [5.118, 8.996, 0.285], [6.76, 0.45, 8.584], [9.557, 0.482, 5.299]]}}, "structure_relaxed_by_dft": {"cubic_cell_side_angstrom": 10.733, "positions_angstrom": {"O": [[4.714, 4.403, 9.26], [7.462, 9.311, 7.832], [7.51, 0.356, 4.482], [0.163, 7.531, 5.977], [9.807, 1.214, 3.244], [2.447, 2.8, 7.642], [7.868, 4.132, 7.629], [1.999, 3.853, 9.854], [4.736, 10.706, 1.81], [9.019, 2.659, 5.338], [5.626, 4.382, 4.364], [5.945, 6.027, 7.733], [4.288, 8.104, 2.236], [0.747, 9.995, 5.142], [5.57, 0.108, 6.849], [3.196, 9.345, 0.142], [9.274, 9.276, 9.775], [9.294, 7.465, 0.833], [0.612, 4.627, 7.821], [8.233, 6.843, 7.779], [8.359, 1.573, 9.237], [0.454, 9.926, 2.05], [1.646, 7.874, 1.28], [7.532, 5.751, 5.558], [10.4, 3.331, 9.922], [4.571, 2.707, 0.594], [3.599, 0.201, 8.63], [6.532, 10.385, 10.416], [6.77, 7.776, 10.176], [5.408, 2.021, 8.842], [8.676, 9.228, 5.606], [1.924, 3.253, 1.829], [2.993, 0.441, 6.181], [5.868, 9.229, 4.156], [8.55, 10.071, 1.854], [0.156, 7.335, 8.587], [6.616, 8.725, 1.814], [10.459, 2.265, 7.723], [2.099, 8.338, 3.882], [2.578, 0.493, 3.607], [5.283, 1.852, 3.516], [4.851, 2.635, 6.137], [8.065, 4.468, 3.381], [3.3, 3.236, 4.045], [10.238, 10.323, 7.402], [1.304, 1.519, 9.36], [2.697, 6.323, 8.343], [3.506, 6.11, 0.484], [6.916, 3.649, 10.415], [4.755, 8.563, 8.906], [9.84, 3.573, 1.667], [2.043, 5.512, 5.664], [2.443, 8.395, 6.502], [7.509, 1.832, 1.732], [0.147, 4.258, 4.019], [6.355, 6.637, 3.383], [2.361, 0.754, 1.041], [9.962, 1.025, 0.536], [8.063, 0.955, 6.878], [0.938, 9.793, 9.811], [0.681, 1.662, 5.276], [0.912, 5.731, 0.621], [5.618, 8.34, 6.494], [2.397, 5.797, 2.916]], "Si": [[5.431, 3.18, 10.039], [1.355, 8.446, 5.284], [7.394, 5.589, 7.152], [0.974, 3.126, 8.62], [1.814, 0.581, 5.044], [9.952, 0.2, 1.944], [4.849, 3.003, 4.583], [6.912, 5.313, 4.137], [5.709, 8.064, 3.034], [2.222, 6.378, 1.445]], "Ti": [[3.211, 5.215, 9.647], [9.473, 3.303, 3.548], [1.936, 4.589, 4.173], [2.405, 0.115, 10.072], [6.852, 9.785, 5.763], [1.243, 6.182, 7.264], [8.767, 2.642, 7.154], [8.107, 8.706, 0.447], [3.842, 1.779, 7.4], [0.709, 3.88, 0.697], [6.331, 7.732, 8.272]], "Zr": [[3.558, 1.942, 2.143], [6.644, 0.31, 2.624], [0.181, 7.961, 10.501], [2.515, 9.559, 2.258], [4.019, 9.402, 7.177], [9.482, 8.462, 7.416], [10.264, 0.549, 9.19], [8.54, 2.713, 0.298], [5.124, 9.012, 0.291], [6.769, 0.445, 8.589], [9.575, 0.483, 5.318]]}}, "run_times": ["melt and quench on the learned potential PET-MAD-S 1.6 (with VASP's single points, to correct its pressure), 6 runs (96 to 102 atoms): 3,944 to 8,823 s each on 4 vCPUs (AMD EPYC, Intel Xeon).", "r²SCAN+rVV10 relaxation in VASP, 6 runs (96 to 102 atoms): 359 to 9,798 s each on 16 vCPUs (AMD EPYC, Intel Xeon).", "r²SCAN response to a field in VASP, 4 runs (96 to 102 atoms): 942 to 2,407 s each on 16 vCPUs (AMD EPYC, Intel Xeon).", "r²SCAN+rVV10 force constants in VASP, 4 runs (96 to 102 atoms): 300 to 1,232 s each on 16 vCPUs (AMD EPYC, Intel Xeon).", "r²SCAN+rVV10 elastic constants in VASP, 5 runs (96 to 102 atoms): 818 to 1,726 s each on 16 vCPUs (AMD EPYC, Intel Xeon).", "HSE06 levels in VASP, 4 runs (96 to 102 atoms): 186 to 260 s each on 16 vCPUs (AMD EPYC, Intel Xeon).", "r²SCAN optical spectrum in VASP, 4 runs (96 to 102 atoms): 861 to 1,072 s each on 16 vCPUs (AMD EPYC).", "r²SCAN response to a field in VASP (again, by damped steps, as the Born charges had missed their sum rule) (102 atoms): 4,706 s on 16 vCPUs (Intel Xeon).", "r²SCAN+rVV10 elastic constants in VASP, with no result: 1,553 s on 16 vCPUs (AMD EPYC)."]}